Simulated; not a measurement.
{"formula": "CaFeV(P2O7)2", "space_group": "P1", "property": "band gap", "method": {"name": "HSE06, without phonons or spin–orbit coupling", "program": "dft", "known_error": "In our tests on 44 magnetic insulators of 3d metals, HSE06 missed the measured gap, mostly an edge of absorption, by 0.7 eV on average, and was usually too wide."}, "notes": ["Excitations within a partly filled d shell can absorb light far below this gap.", "Coordinates of k are in the reciprocal axes of the conventional cell.", "The remaining notes are on the crystal's structure and ground state.", "r²SCAN+U can choose the wrong magnetic order, or give one to a crystal that really has none."], "caution": "The crystal's structure or ground state is in some doubt; see the notes after the results.", "structure": {"cell": {"a": 4.842, "b": 7.149, "c": 7.947, "alpha": 89.17, "beta": 88.82, "gamma": 73.11}, "sites": [["Ca", "1a", -0.0103, -0.0062, 0.0139], ["Fe", "1a", 0.012, 0.0052, 0.5646], ["V", "1a", 0.5688, 0.4749, 0.0732], ["P", "1a", 0.025, 0.6168, 0.8318], ["P", "1a", 0.1817, 0.2548, 0.2743], ["P", "1a", 0.4067, 0.2294, 0.7636], ["P", "1a", 0.5721, 0.8573, 0.3305], ["O", "1a", 0.0679, 0.2372, 0.4486], ["O", "1a", 0.1903, 0.6453, 0.9895], ["O", "1a", 0.1914, 0.1093, 0.7774], ["O", "1a", 0.235, 0.4529, 0.7198], ["O", "1a", 0.3642, 0.0345, 0.2143], ["O", "1a", 0.3749, 0.3855, 0.2626], ["O", "1a", 0.4009, 0.8448, 0.4887], ["O", "1a", 0.5454, 0.231, 0.9355], ["O", "1a", 0.6236, 0.1678, 0.6238], ["O", "1a", 0.6334, 0.6902, 0.2104], ["O", "1a", 0.7598, 0.5554, 0.8751], ["O", "1a", 0.8453, 0.9192, 0.3553], ["O", "1a", 0.9497, 0.293, 0.1392], ["O", "1a", 0.9527, 0.8107, 0.738]], "relaxed_in": "r²SCAN+U (U = 2.5 eV on Fe and 1 eV on V)", "starting_structure": "a calculated one from the Alexandria database"}, "values": {"band_gap_eV": 2.58, "gap_type": "direct", "valence_top_at": "zone-boundary point k = (0.5, 0, 0)", "conduction_bottom_at": "zone-boundary point k = (0.5, 0, 0)", "least_direct_gap_eV": 2.58, "sizes_of_the_largest_moments_within_atomic_spheres_μB": {"Fe": 4.09, "V": 1.54}}, "ground_state": {"method": "r²SCAN+U", "program": "dft", "energy_above_hull_meV_per_atom": 18, "band_gap_eV": 1.36, "magnetic_order": "ferrimagnetic", "kind_of_order_is_decided_in_this_method": false}, "notes_on_the_results": {"notes": ["Both edges belong to the minority spin.", "The conduction bands are as low at the zone-boundary point k = (0, 0.5, 0), to within 0.01 eV.", "The remaining notes are on the crystal's structure and ground state.", "The magnetic order is undecided, since the lowest states are too close to rank with confidence."]}, "run_times": {"this_property": ["HSE06 single point with band energies (21 atoms, 32 k-points, bands at 6 k-points, spin-polarised): 2.5 min on 16 vCPUs (AMD EPYC)."]}}